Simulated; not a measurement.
{"molecule": "Ag(CO)", "what": "How carbonylsilver ionises, takes up an electron and breaks into ions, in the gas", "formula": "CAgO", "ligands": {"CO": "carbonyl"}, "about": "Each species is calculated as one molecule in vacuum, in its lowest form found. Molecules are chosen to fill series, and some have never been made.", "series": ["The ions of M(CO), in the gas", "The ions of AgL (L neutral), in the gas", "Ions by the loss of CO from M(CO), in the gas", "Ions by the loss of L from AgL (L neutral), in the gas"], "method": {"program": "PySCF 2.15.1, with density fitting. Our own code converges most of its orbitals, by direct minimisation, moves the atoms, and does some of its sums in a faster order.", "structures": "Relaxed in ωB97X-D3(BJ) and def2-TZVP (def2-SVP on C and H past 12 atoms), with core potentials beyond Kr, and with diffuse s and p functions for an anion. Differences of its forces gave the harmonic vibrations. Hirshfeld's charges and spins rest on spherical, spin-restricted Hartree–Fock atoms in their ground configurations, with fractional fillings.", "search": "A neutral's shapes, conformers and spins were searched with the learned potential OrbMol-v2, and then with DFT. Each ion was relaxed in its likely spins, first in def2-SVP, from the neutral's structure, from forms that the potential proposed and, with up to 8 atoms, from stretched and bent ones. It's the lowest form that any start reached, even if its bonds changed. Other isomers weren't searched for, and may lie lower.", "energies": "Differences of single points on those structures, with all electrons and scalar relativity (X2C), in x2c-TZVPPall with diffuse s, p and d functions (on H, x2c-TZVPall with a diffuse s). Each electronic state is the lowest found in ωB97X-D3(BJ), and the other methods start from it. Open shells are unrestricted, and so is a singlet where that was found to lower it. The main method is ωB97M-V, whose VV10 term is added after convergence, and B2GP-PLYP is a double hybrid. Each species has the spin that is lowest in ωB97M-V, unless all three other functionals put another lower. PBE0, and r²SCAN more so, tend to spread a hole or an extra electron too widely, which makes such ions too stable. An anion counts only if it holds its electron, in ωB97M-V and at its own structure, since the energy of one that doesn't depends on the basis.", "CCSD(T)": "On BHandHLYP's determinant of the same state, in x2c-QZVPPall with diffuse s to f functions (on H, x2c-TZVPPall with diffuse s and p). The empty orbitals are cut to the natural ones with fillings over about 10⁻⁴, and MP2 adds the rest. The valence is correlated, with the outer core of groups 1 to 12 and the filled d shell of groups 13 and 14. It isn't extrapolated to a complete basis.", "shared_terms": "Every method's value includes the same spin–orbit shift, from two-component X2C with Boettger's screening, in a split-valence basis, with 30% exact and 70% non-collinear Slater exchange, whose spin part is scaled where a transition metal's spin would otherwise change. In tests that scaling itself lowered a state by up to 0.14 eV (2% of an ionisation energy), and which states had it isn't recorded. The shift can also miss much of a degenerate level's lowering, which matters most in small radicals of heavy metals. Adiabatic values and thresholds are for 0 K, with the same unscaled zero-point energies. Vertical ones have none. An affinity is positive where the anion lies below the neutral.", "neutrals_whose_search_was_refined_in_PBE0-D3(BJ)_in_dft": ["CO"]}, "checks_against_measurements": ["On 24 measured vertical ionisation energies of transition metals' compounds (d⁰ and d¹⁰ halides and oxides, metallocenes and two carbonyls), ωB97M-V is off by a mean of 0.22 eV (2.3%), which passes the limit of 5% that was set beforehand, as do its trends. It had no case like this one, so this counts as unchecked.", "On 23 measured adiabatic ionisation energies of transition metals' compounds (small oxides, carbonyls, Cp compounds and three monofluorides), ωB97M-V is off by a mean of 0.22 eV (2.9%), which passes the limit of 5% that was set beforehand, as do its trends. It had no case like this one, so this counts as unchecked.", "On 36 measured adiabatic electron affinities of transition metals' compounds (mostly oxides and carbonyls, with only two halides), ωB97M-V is off by a mean of 0.20 eV (9.8%), which passes the limit of 12% that was set beforehand, as do its trends. It had no case like this one, so this counts as unchecked.", "On 14 measured vertical detachment energies (two thirds of them of metal halides' closed-shell anions), ωB97M-V is off by a mean of 0.13 eV (2.7%), but that is too few to judge. It gave no value for 1 more. Its mean signed error is -2.0%, and its largest is 0.22 eV. Its differences between related molecules are 17% off, and 5 of the 5 that are clearly not zero have the right sign. The other methods' mean errors are PBE0-D3(BJ) 11.1% on 14, r²SCAN-D4 15.0% on 14, B2GP-PLYP-D3(BJ) 5.4% on 14, CCSD(T) 1.2% on 14.", "On 16 measured thresholds of dissociative ionisation (of halomethanes, three hydrides and three carbonyls), ωB97M-V is off by a mean of 0.25 eV (2.1%), which passes the limit of 3% that was set beforehand, as do its trends. It had no case like this one, so this counts as unchecked.", "Vertical affinities and the other thresholds have no check of their own."], "check_of_the_search": "120 of these molecules, of up to 25 atoms, were drawn at random and calculated again from other starts, with twice the search. Of 63 main-group ones, 59 kept their ionisation energies and adiabatic affinity within 0.05 eV (about 0.5% of an ionisation energy), and in 1 a value changed by over 0.2 eV or only one search found the ion. Of 57 with a transition metal, 54 kept their ionisation energies and adiabatic affinity within 0.05 eV (about 0.5% of an ionisation energy), and in none a value changed by over 0.2 eV or only one search found the ion.", "check_in_a_second_code": "Psi4 1.11 repeated ωB97M-V's single points for 56 small molecules drawn at random, from its own first guess and with no search for the electronic state. Of 99 adiabatic ionisation energies and affinities, 88 agree within 0.02 eV (about 0.2% of an ionisation energy, or 1% of an affinity), and 9 differ by over 0.1 eV. In 8 of those Psi4's total energies are the higher, as they would be if it stopped in a higher state. The median difference is 0.3 meV. ", "doubts": ["Some of these results are doubtful; see the notes after them."], "ionisation": {"vertical_ionisation_energy": {"eV": {"ωB97M-V": 6.79, "PBE0-D3(BJ)": 7.16, "r²SCAN-D4": 7.33, "B2GP-PLYP-D3(BJ)": 7.05, "CCSD(T)": 7.03}, "agreement": "They agree on its sign, and span 0.54 eV (8% of ωB97M-V's).", "of_which_eV": {"spin–orbit": 0.0}}, "adiabatic_ionisation_energy": {"eV": {"ωB97M-V": 6.31, "PBE0-D3(BJ)": 6.6, "r²SCAN-D4": 6.71, "B2GP-PLYP-D3(BJ)": 6.51, "CCSD(T)": 6.49}, "agreement": "They agree on its sign, and span 0.40 eV (6% of ωB97M-V's).", "of_which_eV": {"zero-point": 0.04, "spin–orbit": 0.0}}, "the_ion's_relaxation_from_the_neutral's_structure_in_ωB97M-V_eV": -0.52, "the_orbital_that_is_emptied_in_ωB97M-V": {"percent_on": {"Ag 5s": 80, "C 2p": 6, "C 2s": 4, "beyond the free atoms' filled and partly filled shells": 7}, "rms_radius_Å": 2.0, "without_that_electron_it_is_a": "singlet"}}, "attachment": {"vertical_electron_affinity": {"eV": {"ωB97M-V": 0.92, "PBE0-D3(BJ)": 1.04, "r²SCAN-D4": 1.17, "B2GP-PLYP-D3(BJ)": 1.02, "CCSD(T)": 1.13}, "agreement": "They agree on its sign, and span 0.25 eV (27% of ωB97M-V's).", "of_which_eV": {"spin–orbit": 0.0}}, "adiabatic_electron_affinity": {"the_ion_is": "loosely held pieces", "eV": {"ωB97M-V": 1.11, "PBE0-D3(BJ)": 1.11, "r²SCAN-D4": 1.15, "B2GP-PLYP-D3(BJ)": 1.15, "CCSD(T)": 1.33}, "agreement": "They agree on its sign, and span 0.22 eV (20% of ωB97M-V's).", "of_which_eV": {"zero-point": 0.01, "spin–orbit": 0.0}}, "anion's_vertical_detachment_energy": {"the_ion_is": "loosely held pieces", "eV": {"ωB97M-V": 1.13, "PBE0-D3(BJ)": 1.19, "r²SCAN-D4": 1.31, "B2GP-PLYP-D3(BJ)": 1.18, "CCSD(T)": 1.32}, "agreement": "They agree on its sign, and span 0.19 eV (17% of ωB97M-V's).", "of_which_eV": {"spin–orbit": 0.0}}, "the_ion's_relaxation_from_the_neutral's_structure_in_ωB97M-V_eV": -0.18, "the_extra_electron's_orbital_in_the_relaxed_anion_in_ωB97M-V": {"percent_on": {"Ag 5s": 96}, "rms_radius_Å": 2.3, "without_that_electron_it_is_a": "doublet"}, "notes": ["Ag(CO)⁻ has 1 stretched or broken Ag–C bond (3.68 Å). Without the long bond, its pieces are Ag (Hirshfeld charge -0.89) and CO (Hirshfeld charge -0.11).", "A spectrum is unlikely to show the adiabatic value, since that form is so unlike the neutral, and a barrier may lie between them.", "In the search's def2-SVP, the lowest form with the neutral's bonds is a triplet 0.8 eV higher, which may not be a minimum."]}, "breaking": {"a_threshold_is": "The least energy that an electron has to bring, for two parts at rest in their lowest forms. An ion can appear later than that, since no barrier or rate of breaking is calculated, and attachment happens only at the molecule's resonances, which aren't calculated either. A negative threshold means that the step gives out energy. To break a bond into neutrals or an ion pair, an electron usually has to excite the molecule first, which can take several eV more than the energy given. Only the breaks that are listed were calculated, and another, such as one within a ligand or the loss of H2 or HX, may need less.", "breaks": [{"parts": [{"species": "Ag", "name": "silver atom", "spins": {"Ag": "doublet", "Ag⁺": "singlet", "Ag⁻": "singlet"}, "in_ωB97M-V_eV": {"adiabatic ionisation energy": 7.26, "adiabatic electron affinity": 1.09}}, {"species": "CO", "name": "carbon monoxide", "spins": {"CO": "singlet", "CO⁺": "doublet"}, "in_ωB97M-V_eV": {"adiabatic ionisation energy": 14.21}, "notes": ["No form of CO⁻ was found that holds its electron and lies less than 1 eV above CO, in ωB97X-D3(BJ) and without zero-point energy."]}], "thresholds": [{"bond dissociation energy at 0 K": "Ag(CO) → Ag + CO", "eV": {"ωB97M-V": 0.03, "PBE0-D3(BJ)": 0.11, "r²SCAN-D4": 0.19, "B2GP-PLYP-D3(BJ)": 0.06, "CCSD(T)": 0.02}, "agreement": "They leave its sign open, as one is within 0.05 eV of zero, and span 0.17 eV.", "of_which_eV": {"zero-point": -0.01, "spin–orbit": 0.0}}, {"dissociative ionisation": "e⁻ + Ag(CO) → Ag⁺ + CO + 2 e⁻", "eV": {"ωB97M-V": 7.29, "PBE0-D3(BJ)": 7.74, "r²SCAN-D4": 7.98, "B2GP-PLYP-D3(BJ)": 7.62, "CCSD(T)": 7.57}, "agreement": "They agree on its sign, and span 0.69 eV (9% of ωB97M-V's).", "of_which_eV": {"zero-point": -0.01, "spin–orbit": 0.0}, "dissociation_energy_of_Ag(CO)⁺_into_these_in_ωB97M-V_eV": 0.98}, {"dissociative ionisation": "e⁻ + Ag(CO) → Ag + CO⁺ + 2 e⁻", "eV": {"ωB97M-V": 14.24, "PBE0-D3(BJ)": 14.08, "r²SCAN-D4": 14.02, "B2GP-PLYP-D3(BJ)": 14.09, "CCSD(T)": 14.01}, "agreement": "They agree on its sign, and span 0.23 eV (2% of ωB97M-V's).", "of_which_eV": {"zero-point": -0.01, "spin–orbit": 0.0}, "dissociation_energy_of_Ag(CO)⁺_into_these_in_ωB97M-V_eV": 7.93}, {"dissociative attachment": "e⁻ + Ag(CO) → Ag⁻ + CO", "eV": {"ωB97M-V": -1.06, "PBE0-D3(BJ)": -1.01, "r²SCAN-D4": -1.03, "B2GP-PLYP-D3(BJ)": -1.09, "CCSD(T)": -1.26}, "agreement": "They agree on its sign, and span 0.25 eV (24% of ωB97M-V's).", "of_which_eV": {"zero-point": -0.01, "spin–orbit": 0.0}, "dissociation_energy_of_Ag(CO)⁻_into_these_in_ωB97M-V_eV": 0.05}, {"ion pair": "e⁻ + Ag(CO) → Ag⁻ + CO⁺ + e⁻", "eV": {"ωB97M-V": 13.16, "PBE0-D3(BJ)": 12.96, "r²SCAN-D4": 12.8, "B2GP-PLYP-D3(BJ)": 12.94, "CCSD(T)": 12.73}, "agreement": "They agree on its sign, and span 0.43 eV (3% of ωB97M-V's).", "of_which_eV": {"zero-point": -0.01, "spin–orbit": 0.0}}]}], "notes": ["In ωB97M-V the lowest dissociative ionisation here is e⁻ + Ag(CO) → Ag⁺ + CO + 2 e⁻, at 7.29 eV. It's the lowest in the other methods too."]}, "structures": [{"species": "Ag(CO)", "spin": "doublet", "⟨S²⟩_in_ωB97M-V": 0.75, "starts_relaxed": {"by the learned potential": 8, "by DFT": 5}, "in_ωB97X-D3(BJ)": {"parts": [{"part": "Ag", "count": 1, "Hirshfeld_charge_e": 0.02, "Hirshfeld_spin": 0.89}, {"part": "CO", "count": 1, "distances_Å": {"Ag–C": 2.668}, "Hirshfeld_charge_e": -0.02, "Hirshfeld_spin": 0.11}], "zero_point_energy_eV": 0.152, "harmonic_wavenumbers_cm⁻¹": "92 164 2198", "atoms_Å": "Ag 0.000 0.000 0.000; C -1.889 -1.504 -1.135; O -2.169 -2.550 -0.816"}}, {"species": "Ag(CO)⁺", "spin": "singlet", "starts_relaxed": {"by the learned potential": 18, "by DFT": 5}, "in_ωB97X-D3(BJ)": {"parts": [{"part": "Ag", "count": 1, "Hirshfeld_charge_e": 0.78}, {"part": "CO", "count": 1, "distances_Å": {"Ag–C": 2.176}, "Hirshfeld_charge_e": 0.22}], "zero_point_energy_eV": 0.189, "harmonic_wavenumbers_cm⁻¹": "228 231 247 2350", "atoms_Å": "Ag 0.000 0.000 0.000; C -1.440 -1.490 -0.664; O -2.177 -2.252 -1.005"}}, {"species": "Ag(CO)⁻", "spin": "singlet", "spins_relaxed": ["singlet", "triplet"], "starts_relaxed": {"by the learned potential": 27, "by DFT": 8}, "in_ωB97X-D3(BJ)": {"parts": [{"part": "Ag", "count": 1, "Hirshfeld_charge_e": -0.89}, {"part": "CO", "count": 1, "distances_Å": {"Ag–C": 3.68}, "Hirshfeld_charge_e": -0.11}], "zero_point_energy_eV": 0.145, "harmonic_wavenumbers_cm⁻¹": "26 120 2192", "atoms_Å": "Ag 0.000 0.000 0.000; C -2.706 -1.684 -1.839; O -2.749 -2.685 -1.317"}}], "notes_on_the_results": {"doubts": ["ωB97M-V is 0.42 eV from CCSD(T) for e⁻ + Ag(CO) → Ag⁻ + CO⁺ + e⁻, so the main value is unsure."]}, "run_times": ["search over shapes, conformers and spins, with the learned potential OrbMol-v2 (3 atoms): 12 s on 4 vCPUs (AMD EPYC).", "ωB97X-D3(BJ) relaxations of a neutral species, with its vibrations, and its single points in four functionals and with spin–orbit coupling, and its ions at that structure, its Hartree–Fock orbitals and its dipole in small fields, in PySCF, 3 runs (1 to 3 atoms): 21 to 250 s each on 4 vCPUs (AMD EPYC).", "CCSD(T) in a quadruple-zeta basis, in PySCF, 6 runs (3 atoms): 44 to 269 s each on 8 vCPUs (AMD EPYC, Intel Xeon).", "search over the ions' shapes, conformers and spins, with the learned potential OrbMol-v2 (3 atoms): 22 s on 4 vCPUs (AMD EPYC).", "ωB97X-D3(BJ) relaxations of a cation, with its vibrations, and its single points in four functionals and with spin–orbit coupling, in PySCF, 3 runs (1 to 3 atoms): 18 to 108 s each on 4 vCPUs (AMD EPYC).", "ωB97X-D3(BJ) relaxations of an anion, with its vibrations, and its single points in four functionals and with spin–orbit coupling, in PySCF, 2 runs (1 to 3 atoms): 31 to 234 s each on 4 vCPUs (AMD EPYC).", "CCSD(T) in a quadruple-zeta basis, in PySCF, 5 runs (1 to 2 atoms): 7 to 39 s each on 4 vCPUs (AMD EPYC).", "ωB97X-D3(BJ) relaxations of an anion, in PySCF (2 atoms): 14 s on 4 vCPUs (AMD EPYC)."]}